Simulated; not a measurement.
{"formula": "C15H16BrNO5", "space_group": "P-1", "property": "orbital make-up of the electronic states", "method": {"name": "r²SCAN+rVV10, with Löwdin's projections of the states", "program": "our DFT code", "known_error": "In our tests on 61 crystals, our DFT code and VASP agreed within 0.05 eV on a centre and 1 point on a share nine times in ten, but another choice of orbitals often changes a share by 10 to 60% of itself, and typically moves a centre by 0.1 eV, or by 0.3 for an early metal's d and 0.7 for a metal's p."}, "notes": ["Our DFT code projects the states on free atoms' orbitals, made orthogonal by Löwdin's method, and our own script averages over energy, so counts and shares are approximate.", "A shell's centre is the mean energy of the middle 80% of its filled states, over all its element's atoms, and its marks are the means around their 10% and 90% points. Its count includes its share of the bonds, so a formally empty shell has one too.", "What a shell has below the lowest energy that is counted, as in the 2s bands of N, O and F, is left out, so its count can be short.", "Energies are from the valence-band top, and states are counted down to −12 eV. A shell may have gaps between its marks, so its centre is a mean and needn't be a level. Weight in a distant band can pull a mark far out, and the centre too.", "The shares of the highest filled and the lowest empty state are means over any states that are degenerate with them. Those within 0.3 eV can differ, since a flatter band nearby can outweigh that state.", "The rest of the states lies in shells that aren't named, such as most elements' outer s, or in no orbital, as between the atoms.", "These states are calculated without spin–orbit coupling, which would split Br 4p.", "The remaining notes are on the crystal's structure and ground state.", "In a crystal of molecules, the gap in r²SCAN+rVV10 was typically 35 to 45% narrower than by G₀W₀ in our tests."], "structure": {"cell": {"a": 8.185, "b": 10.471, "c": 10.331, "alpha": 96.78, "beta": 114.97, "gamma": 104.92}, "sites": [["C", "2i", 0.0183, 0.282, 0.2055], ["C", "2i", 0.045, 0.7761, 0.0641], ["C", "2i", 0.0745, 0.8128, 0.9483], ["C", "2i", 0.1139, 0.7896, 0.5632], ["C", "2i", 0.1364, 0.8687, 0.2022], ["C", "2i", 0.1255, 0.6699, 0.7655], ["C", "2i", 0.1944, 0.4023, 0.236], ["C", "2i", 0.179, 0.7026, 0.6632], ["C", "2i", 0.2015, 0.5786, 0.8513], ["C", "2i", 0.197, 0.944, 0.9733], ["C", "2i", 0.256, 0.9984, 0.2231], ["C", "2i", 0.2882, 0.0383, 0.11], ["C", "2i", 0.3502, 0.5268, 0.8322], ["C", "2i", 0.3586, 0.1882, 0.786], ["C", "2i", 0.4129, 0.3276, 0.7598], ["H", "2i", 0.023, 0.8398, 0.5841], ["H", "2i", 0.034, 0.7262, 0.4491], ["H", "2i", 0.0705, 0.2228, 0.284], ["H", "2i", 0.048, 0.3247, 0.9502], ["H", "2i", 0.1142, 0.8389, 0.2919], ["H", "2i", 0.1668, 0.4596, 0.1531], ["H", "2i", 0.2383, 0.8665, 0.5695], ["H", "2i", 0.2125, 0.1246, 0.7037], ["H", "2i", 0.2206, 0.9738, 0.8838], ["H", "2i", 0.281, 0.6605, 0.6496], ["H", "2i", 0.3145, 0.3677, 0.2514], ["H", "2i", 0.3698, 0.1977, 0.896], ["H", "2i", 0.3798, 0.1408, 0.1269], ["H", "2i", 0.3967, 0.3228, 0.649], ["H", "2i", 0.4569, 0.1375, 0.7787], ["H", "2i", 0.442, 0.608, 0.1589], ["O", "2i", 0.1583, 0.5445, 0.945], ["O", "2i", 0.2514, 0.6166, 0.3738], ["O", "2i", 0.3048, 0.4616, 0.491], ["O", "2i", 0.2803, 0.3935, 0.7715], ["O", "2i", 0.5141, 0.6018, 0.8796], ["N", "2i", 0.2566, 0.5015, 0.3781], ["Br", "2i", 0.3798, 0.1268, 0.4112]], "relaxed_in": "r²SCAN+rVV10", "starting_structure": "a measured one from the Crystallography Open Database"}, "values": {"filled_shells": {"C 2p": {"electrons_per_atom": 2.7, "centre_eV": -4.97, "lower_mark_eV": -9.2, "upper_mark_eV": -1.4}, "H 1s": {"electrons_per_atom": 0.7, "centre_eV": -5.45, "lower_mark_eV": -9.9, "upper_mark_eV": -2.8}, "O 2p": {"electrons_per_atom": 4.4, "centre_eV": -4.09, "lower_mark_eV": -8.5, "upper_mark_eV": -1.3}, "N 2p": {"electrons_per_atom": 1.9, "centre_eV": -8.18, "lower_mark_eV": -8.9, "upper_mark_eV": -6.4}, "Br 4p": {"electrons_per_atom": 5.0, "centre_eV": -2.34, "lower_mark_eV": -5.5, "upper_mark_eV": -0.8}}, "shares_within_0.3_eV_of_the_valence_band_top_percent": {"C 2p": 57, "O 2p": 22, "Br 4p": 17, "H 1s": 2, "the rest": 2}, "shares_within_0.3_eV_of_the_conduction_band_bottom_percent": {"O 2p": 46, "N 2p": 30, "C 2p": 18, "H 1s": 3, "the rest": 4}, "shares_of_the_highest_filled_state_percent": {"C 2p": 58, "Br 4p": 20, "O 2p": 19, "H 1s": 2, "the rest": 2}, "shares_of_the_lowest_empty_state_percent": {"O 2p": 50, "N 2p": 35, "C 2p": 8, "H 1s": 2, "the rest": 4}}, "ground_state": {"method": "r²SCAN+rVV10", "program": "our DFT code", "energy_above_hull_meV_per_atom": 335, "magnetic_order": "none"}, "notes_on_the_results": {"notes": ["The remaining notes are on the crystal's structure and ground state.", "Its volume ends 9% smaller than in the measured structure from which it began. The calculation leaves out thermal and zero-point expansion."]}, "run_times": {"this_property": ["Our DFT code, r²SCAN+rVV10 single point with density of states (76 atoms, 36 k-points, 288-point k-mesh for the density of states): 4.8 min on 16 vCPUs (Intel Xeon)."]}}